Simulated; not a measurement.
{"formula": "In3AlAs4", "space_group": "P-43m", "property": "a dopant's or impurity's charge states, levels and formation energy", "of": {"defect": "interstitial Co"}, "series": ["Guests between the atoms in In3AlAs4 (P-43m)", "Co between the atoms in different crystals"], "results": {"r²SCAN+rVV10": {"method": {"name": "r²SCAN+rVV10 supercell at one k-point, searched from several starting structures in PBEsol, corrected for its size, and set against HSE06's band edges, with the energies of the states that are stable or nearly so from a larger supercell of 96 atoms at four k-points", "program": "VASP 6.6.1 for the supercells and the alignment of the band edges, and our DFT code for the host's permittivities, gap in HSE06 and competing phases, with our own scripts for the search, the relaxations and the size correction", "known_error": "As it's run here, against 10 measured levels of interstitials (all in Si or Ge), this method was 0.08 eV off on average, or 7% of the gap (18% at worst), where guessing mid-gap is 27% off. Any that it didn't find in the gap (2) count as at its edge. That passed our mark. The tests of the method as it's run here weren't blind: the calculation, and our rules for which values count, were refined after results on those cases had been seen, though nothing was fitted to them. Formation energies were checked only for 8 interstitial 3d metals in Si, and were 0.43 eV (16%) from measured ones on average, and mostly too low.", "formation_energies": "They are VASP's, all lowered by 0.04 eV, which is our DFT code's difference from it on single points at a charge of +1, each with its own elements. That is because VASP's PAW files here are lighter."}, "values": {"host_band_gap_in_HSE06_eV": 1.04, "stable_charges": [2, 1, 0], "further_charges_may_be_stable": true, "transition_levels": [{"charges": "+2/+1", "above_valence_band_eV": 0.2, "below_conduction_band_eV": 0.84}, {"charges": "+1/0", "above_valence_band_eV": null, "below_conduction_band_eV": null}], "formation_energy_with_fermi_level_at_valence_band_top_eV": {"+2": 1.1, "+1": 1.3, "0": null}, "formation_energy_with_fermi_level_in_mid_gap_eV": 1.82, "growth_for_these_energies": {"favours_the_defect": "most", "chemical_potentials_from_elements_at_0_K_eV": {"Co": -0.23}, "in_equilibrium_with": ["the phases into which the crystal would decompose, in its place", "solid CoAs₂ from the Materials Project", "solid CoAl from the Materials Project", "solid AlAs from the Materials Project"]}, "unpaired_electrons": {"+2": 3, "+1": 2}, "capture_of_a_carrier": {"check_of_the_relaxation_energy": {"method": "r²SCAN+rVV10 in VASP, on its own structures, corrected for each cell's size", "in_the_first_supercell_at_one_k_point_eV": 0.14}, "doubt": "In r²SCAN+rVV10 a larger supercell with four k-points makes the relaxation energy 43% higher. Neither cell's value is known to be right. This capture's own is the first cell's, so it and the distance, Huang–Rhys factor, barrier and emission that go with it can't be trusted. The zero-phonon line doesn't depend on it.", "charge_before": 2, "captures": "electron", "zero_phonon_line_eV": 0.84, "relaxation_energy_eV": 0.14, "mean_phonon_energy_meV": 21, "huang_rhys_factor": null, "classical_barrier_to_nonradiative_capture_eV": null, "emission_peak_if_radiative_eV": null, "emission_width_at_300_K_eV": null}}, "bader_charges": {"method": "Bader's partition of r²SCAN+rVV10's density in our DFT code, on VASP's structures and spins, in units of e. They are usually much smaller than formal charges.", "by_the_cell's_charge": {"+2": {"guest": 0.56, "nearest_neighbours": [{"element": "As", "count": 4, "mean_charge": -1.17, "in_the_perfect_crystal": -1.15}]}, "+1": {"guest": 0.29, "nearest_neighbours": [{"element": "In", "count": 2, "mean_charge": 0.82, "in_the_perfect_crystal": 0.84}, {"element": "Al", "count": 1, "mean_charge": 2.08, "in_the_perfect_crystal": 2.08}, {"element": "As", "count": 3, "mean_charge": -1.16, "in_the_perfect_crystal": -1.15}]}}}, "second_code": {"method": "Our DFT code repeated the stable states in r²SCAN+rVV10 as single points on VASP's structures and spins, with its own PAW files and its own energies of the elements. It then searched each for a lower electronic state, with the spin free and the atoms held. The structures, the band edges, any change in a larger supercell and any hydrogen-like estimate are taken from the first calculation, so those aren't checked.", "levels_above_valence_band": {"(+2/+1)": {"VASP_eV": 0.2, "dft_eV": 0.23, "difference_as_percent_of_the_gap": 3.2}}, "formation_energy_from_the_elements_in_mid_gap": {"VASP_eV": 1.63, "dft_eV": 1.58, "difference_as_percent": -2.6}, "search_by_charge": {"+2": "It found no state more than 0.05 eV lower.", "+1": "It found no state more than 0.05 eV lower."}}}, "HSE06": {"method": {"name": "HSE06 supercell at one k-point, with the atoms relaxed from where r²SCAN+rVV10 left them after a search in PBEsol, and also from where the other hybrid did, and corrected for its size, with r²SCAN+rVV10's changes of energy in a larger supercell of 96 atoms at four k-points", "program": "Our DFT code, after the semilocal runs in VASP 6.6.1, with our own scripts for the search, the relaxations and the size correction", "known_error": "As it's run here, against 9 measured levels of interstitials (all in Si or Ge), this method was 0.13 eV off on average, or 12% of the gap (28% at worst), where guessing mid-gap is 26% off. Any that it didn't find in the gap (2) count as at its edge. That missed our pass mark, since it lacked over a fifth of the levels. It gave no value for 1 more. The tests of the method as it's run here weren't blind: the calculation, and our rules for which values count, were refined after results on those cases had been seen, though nothing was fitted to them."}, "values": {"host_band_gap_eV": 1.04, "stable_charges": [2, 1, 0], "further_charges_may_be_stable": true, "transition_levels": [{"charges": "+2/+1", "above_valence_band_eV": 0.28, "below_conduction_band_eV": 0.76}, {"charges": "+1/0", "above_valence_band_eV": null, "below_conduction_band_eV": null}], "capture_of_a_carrier": {"check_of_the_relaxation_energy": {"method": "r²SCAN+rVV10 in VASP, on its own structures, corrected for each cell's size", "in_the_first_supercell_at_one_k_point_eV": 0.14}, "doubt": "In r²SCAN+rVV10 a larger supercell with four k-points makes the relaxation energy 43% higher. Neither cell's value is known to be right. This capture's own is the first cell's, so it and the distance, Huang–Rhys factor, barrier and emission that go with it can't be trusted. The zero-phonon line doesn't depend on it.", "charge_before": 2, "captures": "electron", "zero_phonon_line_eV": 0.76, "relaxation_energy_eV": 0.15, "mean_phonon_energy_meV": 24, "huang_rhys_factor": null, "classical_barrier_to_nonradiative_capture_eV": null, "emission_peak_if_radiative_eV": null, "emission_width_at_300_K_eV": null}}}, "DD-RSH-CAM": {"method": {"name": "DD-RSH-CAM supercell at one k-point, with the atoms relaxed from where r²SCAN+rVV10 left them after a search in PBEsol, and also from where the other hybrid did, and corrected for its size, with r²SCAN+rVV10's changes of energy in a larger supercell of 96 atoms at four k-points", "program": "Our DFT code, after the semilocal runs in VASP 6.6.1, with our own scripts for the search, the relaxations and the size correction", "known_error": "As it's run here, against 9 measured levels of interstitials (all in Si or Ge), this method was 0.23 eV off on average, or 20% of the gap (54% at worst), and mostly too high, where guessing mid-gap is 26% off. Any that it didn't find in the gap (2) count as at its edge. That missed our pass mark, since it lacked over a fifth of the levels. It gave no value for 1 more. The tests of the method as it's run here weren't blind: the calculation, and our rules for which values count, were refined after results on those cases had been seen, though nothing was fitted to them."}, "values": {"host_band_gap_eV": 1.15, "stable_charges": null, "transition_levels": [{"charges": "+2/+1", "above_valence_band_eV": null, "below_conduction_band_eV": null}, {"charges": "+1/0", "above_valence_band_eV": null, "below_conduction_band_eV": null}]}}}, "formation_energy_from_the_elements_in_mid_gap": {"about": "The guest comes from its element at 0 K, and any atom that it replaces returns to its own, so no compound limits their chemical potentials. The Fermi level is in the middle of HSE06's gap, and each method has its own lowest charge there. The elements have r²SCAN's structures and magnetic orders in each method, but for weak moments and moves worth under 0.05 eV, and any change that r²SCAN found in a larger supercell is added in each. Unless it's noted otherwise, the r²SCAN and rev-vdW-DF2 values are VASP's, shifted by our DFT code's difference from it on single points in r²SCAN. The HSE06 value comes from the same code and supercells as its levels, with no dispersion forces. The rev-vdW-DF2 value comes from single points in VASP on r²SCAN's structures and spins, at each charge within 0.5 eV of the lowest in r²SCAN. HSE06's and rev-vdW-DF2's formation energies haven't been checked against measurements.", "r²SCAN+rVV10": {"program": "VASP, shifted towards our DFT code", "charge": 1, "energy_eV": 1.58}, "HSE06": {"no_value": "It isn't settled in this method."}, "rev-vdW-DF2": {"program": "VASP, shifted towards our DFT code", "charge": 1, "energy_eV": 2.03}, "agreement": {"on_the_sign": "they agree", "spread_eV": 0.45, "spread_as_percent_of_the_mean_size": 25}}, "explaining_quantities": {"about": "These are for the first supercell, and the charges that came out stable, except those whose energy is only an estimate. Each functional relaxes from the last one's structure, and stops once it's predicted to gain under 8 meV more (16 in r²SCAN, after its first step), so distances may be a few hundredths of an Å off its own minimum, or still the last one's. One k-point can split bonds that should be equal, by as much as 6% for a soft centre in a narrow gap, and so a splitting of that size doesn't show a real distortion. A guest's move off its site may be false too. Orbitals are Kohn–Sham ones at the supercell's one k-point, which misses the band edges, and count from that functional's own valence-band top with no correction for the cell's charge, so they aren't transition levels. The nearest atoms needn't all be bonded.", "host_band_edges_on_r²SCAN+rVV10's_structure_with_the_mean_potentials_aligned": {"r²SCAN+rVV10": {"valence_band_top_eV": 0.0, "conduction_band_bottom_eV": 0.74}, "HSE06": {"valence_band_top_eV": -0.17, "conduction_band_bottom_eV": 0.87}}, "host_static_permittivity_in_r²SCAN_principal_values": [13.6, 13.6, 13.6], "r²SCAN+rVV10": {"moments_and_shares": "within VASP's atomic spheres", "by_charge": {"+2": {"nearest_atoms_Å": {"As": [2.51, 2.51, 2.52, 2.53], "Al": [3.07, 3.09], "In": [3.08, 3.08, 3.09, 3.09]}, "largest_move_of_a_host_atom_Å": 0.11, "the_cell's_moment_μB": 3, "moment_on_the_guest_μB": 2.25, "highest_filled_orbital": {"eV": -0.41, "percent_on_the_guest": 33}, "lowest_empty_orbital": {"eV": 0.5, "percent_on_the_guest": 77}}, "+1": {"nearest_atoms_Å": {"As": [2.43, 2.45, 2.45], "Al": [2.69], "In": [2.73, 2.73]}, "largest_move_of_a_host_atom_Å": 0.11, "the_cell's_moment_μB": 2, "moment_on_the_guest_μB": 1.84, "highest_filled_orbital": {"eV": -0.13, "percent_on_the_guest": 57}, "lowest_empty_orbital": {"eV": 1.44, "percent_on_the_guest": 83}}}}, "HSE06": {"moments_and_shares": "Hirshfeld's and Voronoi's, in our DFT code", "by_charge": {"+2": {"nearest_atoms_Å": {"As": [2.52, 2.52, 2.53, 2.54], "Al": [3.07, 3.07], "In": [3.1, 3.1, 3.11, 3.11]}, "largest_move_of_a_host_atom_Å": 0.12, "the_cell's_moment_μB": 3, "moment_on_the_guest_μB": 2.45, "highest_filled_orbital": {"eV": -0.59, "percent_on_the_guest": 1}, "lowest_empty_orbital": {"eV": 1.41, "percent_on_the_guest": 56}}, "+1": {"nearest_atoms_Å": {"As": [2.54, 2.54, 2.61, 2.62], "Al": [2.94, 3.1], "In": [2.99, 3.01, 3.08, 3.1]}, "largest_move_of_a_host_atom_Å": 0.1, "the_cell's_moment_μB": 2, "moment_on_the_guest_μB": 1.88, "highest_filled_orbital": {"eV": -0.2, "percent_on_the_guest": 33}, "lowest_empty_orbital": {"eV": 2.15, "percent_on_the_guest": 10}}}}, "DD-RSH-CAM": {"moments_and_shares": "Hirshfeld's and Voronoi's, in our DFT code", "by_charge": {"+2": {"is_settled": false, "nearest_atoms_Å": {"As": [2.55, 2.55, 2.56, 2.56], "Al": [3.06, 3.07], "In": [3.11, 3.11, 3.12, 3.12]}, "largest_move_of_a_host_atom_Å": 0.13, "the_cell's_moment_μB": 3, "moment_on_the_guest_μB": 2.75, "highest_filled_orbital": {"eV": -0.59, "percent_on_the_guest": 1}, "lowest_empty_orbital": {"eV": 2.0, "percent_on_the_guest": 13}}}}}, "structure": {"host": {"relaxed_in": "r²SCAN+rVV10", "relaxed_by": "our DFT code", "cell": {"a": 5.973}, "sites": [["In", "3c", 0, 0.5, 0.5], ["Al", "1a", 0, 0, 0], ["As", "4e", 0.2392, 0.2392, 0.2392]], "starting_structure": "an ordered model of a disordered alloy, made by putting other elements into a structure from the Materials Project or the Crystallography Open Database and relaxing it with the learned potential PET-OMat"}, "defect_in_r²SCAN+rVV10": {"supercell_vectors_Å": [[-5.973, -5.973, 5.973], [-5.973, 5.973, 5.973], [-5.973, 0.0, -11.945]], "the_16_nearest_atoms_from_the_guest_by_charge_Å": {"+2": [["As", -1.55, -1.39, -1.4], ["As", 1.56, -1.39, 1.39], ["As", -1.55, 1.4, 1.41], ["As", 1.56, 1.4, -1.4], ["Al", -3.07, 0.01, 0.0], ["In", 0.01, 3.08, 0.0], ["In", 0.01, -3.08, 0.0], ["Al", 3.09, 0.01, 0.0], ["In", -0.01, -0.01, 3.09], ["In", 0.01, -0.01, -3.09], ["As", -4.43, 1.44, -1.45], ["As", -4.45, -1.44, 1.44], ["As", 4.45, 1.44, 1.45], ["As", 4.46, -1.44, -1.44], ["As", 1.58, 1.44, 4.55], ["As", -1.56, 1.45, -4.55]], "+1": [["As", -1.99, 0.98, 0.99], ["As", 1.17, -1.92, 0.98], ["As", 1.18, 0.98, -1.92], ["Al", 2.62, -0.43, -0.43], ["In", -0.38, 2.66, -0.44], ["In", -0.38, -0.44, 2.66], ["As", -1.95, -1.87, -1.87], ["Al", -3.41, -0.46, -0.46], ["In", -0.4, -0.47, -3.47], ["In", -0.41, -3.48, -0.46], ["As", 4.03, 0.99, 1.01], ["As", 1.18, 4.13, 1.02], ["As", 1.19, 1.02, 4.13], ["In", 2.61, 2.55, 2.56], ["As", 4.06, -1.85, -1.85], ["As", -1.97, 4.13, -1.88]]}}}, "notes": {"on all the methods": ["Charges from +4 to −3 were calculated, in a supercell of 48 atoms whose images lie 10.3 Å apart. There, at one mean-value k-point, away from Γ, VASP relaxed 101 defect structures with PBEsol, and then, with r²SCAN+rVV10, the best at each charge that the defect held. A relaxation stops, often at its first step in the second functional, once it is predicted to gain under 4 meV more in the first or 8 meV in the second (16 after its first step), and that gain is counted. One that runs out of steps may have up to 50 meV left. The size correction (after Kumagai and Oba) uses a static permittivity of 13.6. Of the structures in PBEsol, 36 began from random places, at charges of +2, +1 and 0. Where PBEsol left other forms near the best there, the lowest few were relaxed in r²SCAN+rVV10 too. Last, eight in PBEsol began from the best structure of a nearby charge. That stage found no clearly lower state that is counted.", "Only its likeliest places and some random ones were calculated, so a lower one may have been missed.", "A guest that takes a host atom's site, and leaves that atom between the others, can count as this defect too, but the search often misses such forms. The values aren't compared with those of the two as separate defects, which may cost less.", "Only the nearest neighbours are listed, so longer bonds may be left out.", "Every value leaves out spin–orbit coupling, which in r²SCAN+rVV10 narrows the host's gap by 0.10 eV (14%).", "The host was relaxed with its symmetry kept. On a coarser k-mesh that both codes took, VASP's gap with the supercell's PAW files differs from our DFT code's in HSE06 by −0.013 eV (−1.3%), and in DD-RSH-CAM by −0.074 eV (−6.4%). The conduction-band bottom is set by our DFT code's gap, so depths below it from VASP's cells would change by as much against VASP's own.", "DD-RSH-CAM's share of exact exchange comes from the electronic permittivity in r²SCAN, and wasn't made self-consistent. Fitted to the screening in the random-phase approximation on r²SCAN's bands, its inverse range is 1.17 Å⁻¹.", "The search can still miss a lower structure. In 91 settled defects of a random sample, twelve further random starting structures at each charge that they held lowered the least energy at some Fermi level by over 0.1 eV in 11, in r²SCAN's first supercell. The median of those falls was 0.4 eV (17% of the gap), and the largest 1.9 eV. Counting unstable charges too, 27 of 424 states fell by over 0.1 eV. This record's values include no such further random structures.", "To scale any error here, 0.1 eV is 9.6% of this crystal's gap in HSE06. The tests and other runs of ours that the methods' notes cite mostly used earlier builds of the programs."], "on r²SCAN+rVV10": ["Aligned by the mean electrostatic potential, HSE06's valence-band top lies 0.17 eV below r²SCAN+rVV10's, and its conduction-band bottom 0.13 eV above r²SCAN+rVV10's, whose gap is 0.74 eV with the supercell's settings. Unless it is said below, a deep level stays put while those edges move, so its depth changes by that edge's shift.", "With r²SCAN+rVV10, VASP also relaxed the states that are stable or nearly so in a larger supercell, of 96 atoms whose images lie 14.6 Å apart, and corrected them likewise. That changed their energies by −0.14 eV at +2, −0.01 eV at +1 and +0.02 eV at 0. In that cell they and the perfect crystal were last relaxed with four k-points in place of one, which by itself changed their energies by up to 0.02 eV. The results include those changes, while the structures and the relaxation that follows a capture are the first cell's. Any other charge takes the change of the nearest one that was repeated. Counting from the valence-band top, the first cell alone gave (+2/+1) at 0.07 eV; (+1/0) not settled. A still larger cell might move (+2/+1) by up to as much again, either way.", "The level (+1/0) isn't given: a further electron may well be held like the one before it, but this method can't show how deeply. It isn't known whether the defect can turn negative.", "At a charge of +2, with three unpaired electrons and 85% of the atoms' spin on one Co, it has 4 As at 2.52 Å. At a charge of +1, with two unpaired electrons and 96% of the atoms' spin on one Co, it has 3 As at 2.45 Å, 1 Al at 2.69 Å and 2 In at 2.73 Å.", "These energies put the crystal 8 meV per atom above its competing phases of other formulas, which is within the functional's error, so it is taken as level with them, which narrows the chemical potentials' range or fixes them. From its element at 0 K, whatever else that would form, it costs 0.23 eV less.", "At a charge of +2 the defect can capture an electron from the conduction-band bottom, which frees 0.84 eV. The atoms then move, by 6.0 amu^½ Å in mass-weighted distance, and give 0.14 eV to phonons. By the forces that set off that motion, the phonons' mean energy is 21 meV. Any error in HSE06's gap passes into these energies. This isn't the light of a transition within Co's own d or f shells, which wasn't calculated. In our tests of an earlier version of this method in GaN, emission peaks were 0.15 to 0.9 eV too low, or 4 to 26% of its gap. In r²SCAN+rVV10 a larger supercell with four k-points makes the relaxation energy 43% higher. Neither cell's value is known to be right. This capture's own is the first cell's, so it and the distance, Huang–Rhys factor, barrier and emission that go with it can't be trusted. The zero-phonon line doesn't depend on it.", "Where Co has a partly filled d or f shell, its levels are less sure, since r²SCAN misplaces such a shell. That near the valence-band top, and at so high a charge, (+2/+1) may not lie in the gap at all, given the error of the correction for the cell's size.", "These further numbers aren't settled. By r²SCAN+rVV10's own states, at +4, +3, +2, +1, 0, −1, −2 and −3, (+1/0) lies 0.32 eV inside the conduction band.", "These numbers aren't settled, and are only for information. With the Fermi level at the valence-band top, the formation energy came out at 2.33 eV or less at a charge of 0. A bound isn't a run's energy, but that of the next charge with a weakly bound carrier added.", "With the Fermi level at the valence-band top, the formation energy is 4.45 eV at a charge of −1, 6.26 eV at −2 and 8.61 eV at −3. By these runs those charges are never stable, and in a larger cell the defect may not keep them.", "The chemical potentials rest on energies at 0 K in r²SCAN+rVV10, by our DFT code, of the elements, the host and any competing phases, each relaxed within its symmetry and searched for lower magnetic states in small cells. Those phases were picked from lists of known and predicted crystals by earlier calculations and learned potentials' estimates, so one may have been missed. Unmeasured cells that seem to be only the host with a little of the guest weren't counted."], "on HSE06": ["Our DFT code then relaxed the perfect cell and eight of the defect's structures in HSE06, on the same lattice but without dispersion forces. The perfect cell's atoms hardly moved. The valence-band top and the gap of 1.04 eV are HSE06's by our DFT code for the crystal's own cell, whose atoms were relaxed likewise, but on a k-mesh and with its symmetry kept. That hardly changed the gap.", "At each structure's end our DFT code searched for a lower electronic state, with the net spin free. The atoms were held in that search, so it can miss a state that is lower only once they have moved. At a charge of −1 it found a state 0.13 eV lower, with a net moment of 0.0 μB, which isn't counted, since a carrier is in a band or a wide orbital there, which gains too much by exchange with itself in so small a cell.", "At a charge of +1 the defect was also relaxed from the structure and spin that it has in DD-RSH-CAM, which gave the state that counts, whose gain on relaxing is from there.", "With r²SCAN+rVV10, VASP also relaxed the states that are stable or nearly so in a larger supercell, of 96 atoms whose images lie 14.6 Å apart, and corrected them likewise. That changed their energies by −0.14 eV at +2, −0.01 eV at +1 and +0.02 eV at 0. In that cell they and the perfect crystal were last relaxed with four k-points in place of one, which by itself changed their energies by up to 0.02 eV. HSE06 wasn't run in that cell, and its energies at those charges are given the same changes. A still larger cell might move a level by up to as much again, either way. Any other charge takes the change of the nearest one that was repeated.", "As the Fermi level rises through the gap, the defect's charge goes from +2 to +1, then 0. (+2/+1) lies 0.28 eV above the valence-band top and 0.76 eV below the conduction-band bottom. (+1/0) isn't settled: at a charge of 0, a further electron may well be held like the one before it, but this method can't show by how much. It isn't known whether the defect can turn negative.", "Counting from the valence-band top, the study from r²SCAN+rVV10's energies, in the same gap, has (+2/+1) at 0.19 eV; (+1/0) not settled.", "At a charge of +2, with three unpaired electrons and 82% of the atoms' spin on one Co, it has 4 As at 2.53 Å and 2 Al at 3.07 Å. At a charge of +1, with two unpaired electrons and 94% of the atoms' spin on one Co, it has 4 As at 2.54 to 2.62 Å, 1 Al at 2.94 Å and 4 In at 2.99 to 3.10 Å.", "In HSE06 some of the charge is in a band at a charge of +3, so that state is left out.", "The defect's own relaxation in HSE06 gained 0.02 eV at +2, 0.02 eV at +1, 0.10 eV at 0, 0.01 eV at −1, 0.03 eV at −2 and 0.02 eV at −3.", "At a charge of +2 the defect can capture an electron from the conduction-band bottom, which frees 0.76 eV. The atoms then move, by 2.4 amu^½ Å in mass-weighted distance, and give 0.15 eV to phonons. Of that relaxation, 0.02 eV is the correction for the cell's size, mostly for the ions' polarisation beyond it. The motion and its forces are only those within the cell. By the forces that set off that motion, the phonons' mean energy is 24 meV. Any error in HSE06's gap passes into these energies. This isn't the light of a transition within Co's own d or f shells, which wasn't calculated. This hybrid's light, as it's calculated here, wasn't checked against measurement. In r²SCAN+rVV10 a larger supercell with four k-points makes the relaxation energy 43% higher. Neither cell's value is known to be right. This capture's own is the first cell's, so it and the distance, Huang–Rhys factor, barrier and emission that go with it can't be trusted. The zero-phonon line doesn't depend on it.", "Where Co has a partly filled d or f shell, its levels are less sure, since its starting structures and spins come from semilocal functionals, and a hybrid too can misplace such a shell. That near the valence-band top, and at so high a charge, (+2/+1) may not lie in the gap at all, given the error of the correction for the cell's size.", "These further numbers aren't settled. By HSE06's own states, at +3, +2, +1, 0, −1, −2 and −3, (+1/0) lies 0.71 eV inside the conduction band."], "on DD-RSH-CAM": ["Our DFT code then relaxed the perfect cell and eight of the defect's structures in DD-RSH-CAM, on the same lattice but without dispersion forces. The perfect cell's atoms hardly moved. The valence-band top and the gap of 1.15 eV are DD-RSH-CAM's by our DFT code for the crystal's own cell, whose atoms were relaxed likewise, but on a k-mesh and with its symmetry kept. That hardly changed the gap. DD-RSH-CAM's share of exact exchange falls from 100% at short range to 9% at long range, which is the inverse of the crystal's electronic permittivity, and is half way between at 0.4 Å.", "At each structure's end our DFT code searched for a lower electronic state, with the net spin free. The atoms were held in that search, so it can miss a state that is lower only once they have moved. At a charge of −1 the state that counts is that search's, with two unpaired electrons, and lies 2.26 eV below the state with no net spin from which the search began, which is part of its gain on relaxing. At a charge of −3 the state that counts is that search's, with two unpaired electrons, and lies 1.89 eV below the state with no net spin from which the search began, which is part of its gain on relaxing.", "At a charge of +1 the defect was also relaxed from the structure and spin that it has in HSE06, which gave no clearly lower state that it holds tightly.", "With r²SCAN+rVV10, VASP also relaxed the states that are stable or nearly so in a larger supercell, of 96 atoms whose images lie 14.6 Å apart, and corrected them likewise. That changed their energies by −0.14 eV at +2, −0.01 eV at +1 and +0.02 eV at 0. In that cell they and the perfect crystal were last relaxed with four k-points in place of one, which by itself changed their energies by up to 0.02 eV. DD-RSH-CAM wasn't run in that cell, and its energies at those charges are given the same changes. A still larger cell might move a level by up to as much again, either way. Any other charge takes the change of the nearest one that was repeated.", "As the Fermi level rises through the gap, the defect's charge seems to go from +2 to +1, then 0. (+2/+1) isn't settled: at a charge of +1, a further electron may well be held like the one before it, but this method can't show by how much. (+1/0) isn't settled: at a charge of +1, a further electron may well be held like the one before it, but this method can't show by how much. It isn't known whether the defect can turn negative.", "Counting from the valence-band top, the study from r²SCAN+rVV10's energies, in HSE06's gap of 1.0 eV, has (+2/+1) at 0.19 eV; (+1/0) not settled. That puts (+2/+1) 0.84 eV below HSE06's conduction-band bottom.", "At a charge of +2, with three unpaired electrons and 92% of the atoms' spin on one Co, it has 4 As at 2.56 Å, 2 Al at 3.07 Å and 2 In at 3.11 Å.", "In DD-RSH-CAM some of the charge is in a band at a charge of +3, so that state is left out.", "The defect's own relaxation in DD-RSH-CAM gained 0.07 eV at +2, 0.16 eV at +1, 0.19 eV at 0, 2.49 eV at −1, 0.24 eV at −2 and 1.99 eV at −3.", "Where Co has a partly filled d or f shell, its levels are less sure, since its starting structures and spins come from semilocal functionals, and a hybrid too can misplace such a shell.", "These further numbers aren't settled. By DD-RSH-CAM's own states, at +3, +2, +1, 0, −1, −2 and −3, (+2/+1) lies 0.00 eV inside the conduction band, and (+1/0) lies 1.11 eV inside the conduction band. The energy of so spread an electron depends on the cell. At its one k-point, the perfect crystal's lowest empty level lies 1.33 eV above the conduction-band bottom, and the electron gains up to 0.16 eV by exchange with itself."]}, "run_times": ["HSE06 single point, with a search for lower states, in our DFT code, 2 runs (48 to 49 atoms): 263 to 945 s each on 8 vCPUs (AMD EPYC).", "HSE06 relaxation, with a search for lower states, in our DFT code, 10 runs (48 to 49 atoms): 142 to 3,867 s each on 8 vCPUs (AMD EPYC, Intel Xeon).", "HSE06 band edges of the host in our DFT code, 2 runs (8 atoms): 15 to 27 s each on 16 vCPUs (Intel Xeon).", "HSE06 relaxation of the host's own cell in our DFT code (8 atoms): 22 s on 8 vCPUs (Intel Xeon).", "DD-RSH-CAM single point, with a search for lower states, in our DFT code (48 atoms): 393 s on 8 vCPUs (Intel Xeon).", "DD-RSH-CAM relaxation, with a search for lower states, in our DFT code, 10 runs (48 to 49 atoms): 282 to 15,450 s each on 8 vCPUs (AMD EPYC, Intel Xeon).", "DD-RSH-CAM band edges of the host in our DFT code, 2 runs (8 atoms): 15 to 18 s each on 16 vCPUs (AMD EPYC).", "DD-RSH-CAM relaxation of the host's own cell in our DFT code (8 atoms): 57 s on 8 vCPUs (Intel Xeon).", "HSE06 single point of a reference in our DFT code (2 atoms): 239 s on 8 vCPUs (AMD EPYC).", "r²SCAN+rVV10 single point, with a search for lower states, in our DFT code, 3 runs (48 to 49 atoms): 138 to 239 s each on 8 vCPUs (Intel Xeon).", "r²SCAN+rVV10 single point of a reference in our DFT code (2 atoms): 22 s on 8 vCPUs (AMD EPYC)."]}